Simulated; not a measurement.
{"formula": "Nb6SnSb", "space_group": "Amm2", "property": "plasma frequency and Fermi velocity", "method": {"name": "r²SCAN", "program": "The DFT code and BoltzTraP2 26.3.1", "known_error": "In our tests on 28 metals, its plasma frequencies missed the measured ones by 13% in the median and were mostly too high, most of all in the magnets Fe and FeSn, at 1.7 and 2.6 times the measured."}, "notes": ["BoltzTraP2 interpolated the bands from 625 irreducible k-points. The sums over the Fermi surface are at 300 K, without spin–orbit coupling. The plasma frequency is Drude's, unscreened. All electrons are taken to have one mean free path λ, which isn't calculated. Correlations that make electrons heavier are left out."], "structure": {"cell": {"a": 4.849, "b": 6.272, "c": 9.849}, "sites": [["Nb", "2a", 0, 0, 0], ["Nb", "2b", 0.5, 0, 0.2696], ["Nb", "4d", 0, 0.245, 0.2321], ["Nb", "4e", 0.5, 0.2455, 0.0366], ["Sn", "2a", 0, 0, 0.48], ["Sb", "2b", 0.5, 0, 0.7881]], "relaxed_in": "r²SCAN", "starting_structure": "a calculated one from the Alexandria database"}, "values": {"plasma_frequency_eV": 2.94, "rms_fermi_velocity_1e5_m_per_s": 3.34, "resistivity_times_mean_free_path_1e-16_ohm_m2": 21.7, "lowest_plasma_frequency_eV": 2.37, "highest_plasma_frequency_eV": 3.5, "resistivity_times_mean_free_path_along_best_axis_1e-16_ohm_m2": 18.0, "resistivity_times_mean_free_path_along_worst_axis_1e-16_ohm_m2": 29.2}, "ground_state": {"method": "r²SCAN", "program": "dft", "energy_above_hull_meV_per_atom": 89, "magnetic_order": "none"}, "notes_on_the_results": {"notes": ["The plasma frequency is 3.50 eV along a, 2.84 along b and 2.37 along c, with a root mean square of 2.94. On their own k-mesh, these sums have 0.56 states per eV and atom at the Fermi level.", "The resistivity times λ is 18.0 × 10⁻¹⁶ Ω m² along a, 20.5 along b and 29.2 along c, with a harmonic mean of 21.7.", "The remaining notes are on the crystal's structure and ground state.", "The crystal lies 89 meV per atom above another structure of this formula, one from OQMD in space group Pm-3."]}, "run_times": {"this_property": ["r²SCAN single point with band energies (8 atoms, 288 k-points, bands at 92 k-points): 65 s on 4 vCPUs (Intel Xeon).", "r²SCAN single point with band energies, 4 runs (8 atoms, 288 k-points): from 18 s (bands at 236 k-points) to 30 s (bands at 320 k-points) on 16 vCPUs (Intel Xeon), summing to 1.7 min.", "BoltzTraP2, band interpolation and Boltzmann transport, 3 runs (8 atoms, 7 bands): from 4 s (92 irreducible k-points) to 6 s (625 irreducible k-points) on 4 vCPUs (AMD EPYC), summing to 15 s.", "Together these used 32 vCPU-minutes."]}}